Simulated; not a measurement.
{"formula": "Na6ZnO4", "space_group": "P6_3mc", "property": "Bader charges", "method": {"name": "r²SCAN, with Bader's analysis of the density", "program": "our DFT code", "known_error": "In our tests on over 100 crystals, our DFT code's and VASP's mean charges of an element differed by 0.01 e in the median, and by about 0.3 e at most, in perchlorates, where our DFT code's match a calculation with all the electrons."}, "notes": ["A Bader charge is not an oxidation state: in a salt it's usually smaller, and in an alloy it also counts how the atoms share the space.", "Our own script averages the atoms' charges, and gives any maximum of the density on a bond between two like atoms of a non-metal or metalloid to those atoms.", "The remaining notes are on the crystal's structure and ground state.", "The gap of an oxide of Zn, Cd, In or tetravalent Sn in r²SCAN is often half the real one."], "caution": "The crystal's structure or ground state is in some doubt; see the notes after the results.", "values": {"mean_charges_e": {"Na": 0.84, "Zn": 1.1, "O": -1.53}, "mean_basin_volumes_Å3": {"Na": 8.8, "Zn": 10.6, "O": 19.8}}, "structure": {"cell": {"a": 7.524, "c": 5.813}, "sites": [["Na", "6c", 0.1423, 0.8577, 0], ["Na", "6c", 0.4636, 0.5364, 0.3312], ["Zn", "2b", "1/3", "2/3", 0.7222], ["O", "2b", "1/3", "2/3", 0.0605], ["O", "6c", 0.1887, 0.8113, 0.6095]], "relaxed_in": "r²SCAN", "starting_structure": "a calculated one from the Materials Project"}, "ground_state": {"method": "r²SCAN", "program": "our DFT code", "energy_above_hull_meV_per_atom": 0, "magnetic_order": "none"}, "notes_on_the_results": {"notes": ["The remaining notes are on the crystal's structure and ground state.", "Learned potentials relaxed some other structures of this formula and put them higher, and DFT didn't calculate them, so one may still be lower."]}, "run_times": {"this_property": ["Our DFT code, r²SCAN single point with Bader charges (22 atoms, 175 k-points): 35 s on 4 vCPUs (Intel Xeon)."]}}